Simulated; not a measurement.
{"formula": "Ni2MnTi3(PO4)6", "space_group": "R3", "property": "phonon spectrum", "method": {"name": "harmonic phonons by finite displacements in r²SCAN+U", "program": "The DFT code for the forces and phonopy 4.13 for the dynamical matrices, with our own scripts for the force constants, their interpolation and the sums", "known_error": "In our tests of r²SCAN on magnetic insulators, mostly with a U, the highest optical frequency at Γ, without any longitudinal shift, was typically 1% from the measured one and at worst 35% (17 crystals), and the entropy, which lacks the spins' part, up to 22% too low (4). Those tests had phonopy's usual interpolation, and not this one, which hasn't been tested against measurement. It's least sure for the softest sound waves, which it can make too stiff or too soft, and so for the displacements, above all in layers, chains or molecules."}, "notes": ["The force constants are from frozen waves at 4 distinct wavevectors, on a superlattice that is at least 16 Å across.", "The LO–TO splitting is from Born charges and ε∞ found by perturbation theory with PBEsol+U, on the crystal as relaxed in PBEsol+U, with a U of 3.9 eV on Mn and 6.2 eV on Ni, so the longitudinal modes and the highest frequency are less sure than the rest.", "The optical frequencies at Γ are without the shift of the longitudinal modes.", "The sums over the modes are given whether or not the crystal survives to each temperature, and leave out anharmonicity, thermal expansion and the spins' part.", "An instability between the calculated wavevectors could be missed, as could a weak one to a uniform strain.", "The Debye temperature is that of a Debye spectrum with the same mean frequency, and can lie far from the usual one, which rests on the sound waves.", "Wavevectors q are in the reciprocal axes of the conventional cell.", "The remaining notes are on the crystal's structure and ground state.", "In our tests on oxides, the gap in r²SCAN with a U missed measured ones by 0.5 eV on average, and was about as often too wide as too narrow.", "r²SCAN+U can choose the wrong magnetic order, or give one to a crystal that really has none."], "values": {"has_imaginary_modes": false, "highest_frequency_cm-1": 1278, "optical_frequencies_at_gamma_cm-1": [94, 94, 100, 100, 106, 121, 134, 134, 138, 138, 141, 157, 157, 165, 165, 168, 170, 195, 199, 199, 200, 213, 213, 217, 227, 227, 236, 236, 243, 256, 266, 266, 268, 276, 280, 280, 283, 283, 290, 309, 319, 319, 335, 335, 338, 362, 362, 370, 370, 380, 380, 381, 392, 432, 436, 436, 445, 445, 448, 454, 465, 465, 477, 529, 529, 536, 536, 544, 551, 551, 551, 559, 568, 568, 579, 634, 656, 656, 671, 671, 690, 905, 905, 927, 927, 930, 930, 957, 957, 962, 992, 992, 999, 1018, 1046, 1046, 1052, 1090, 1090, 1134, 1150, 1167, 1214, 1214, 1254], "highest_longitudinal_frequency_at_gamma_cm-1": 1278, "frequencies_at_zone_boundary_cm-1": {"q = (1/2, 0, 1/2)": [63, 68, 87, 91, 96, 100, 107, 114, 122, 123, 127, 135, 144, 148, 151, 161, 167, 170, 176, 179, 183, 186, 191, 195, 202, 204, 217, 224, 226, 231, 233, 245, 248, 255, 262, 273, 278, 279, 287, 289, 295, 304, 321, 325, 331, 340, 342, 346, 354, 359, 360, 369, 377, 381, 404, 419, 431, 434, 438, 444, 448, 452, 455, 460, 474, 478, 532, 534, 540, 542, 545, 546, 553, 555, 568, 571, 572, 577, 645, 650, 662, 669, 671, 684, 904, 917, 925, 926, 938, 945, 958, 964, 982, 997, 1000, 1004, 1012, 1047, 1054, 1066, 1080, 1131, 1138, 1155, 1175, 1222, 1228, 1258], "q = (0, 1/2, 1)": [73, 83, 89, 91, 100, 101, 105, 110, 123, 124, 127, 132, 135, 137, 140, 147, 156, 166, 168, 180, 181, 185, 194, 203, 210, 212, 217, 224, 228, 234, 243, 247, 254, 255, 266, 272, 279, 284, 286, 291, 302, 311, 317, 323, 326, 332, 340, 346, 352, 354, 362, 371, 374, 383, 394, 408, 430, 431, 437, 446, 446, 449, 455, 463, 471, 478, 523, 531, 535, 537, 546, 552, 556, 561, 565, 572, 573, 587, 646, 655, 661, 668, 678, 683, 905, 915, 924, 929, 935, 945, 958, 965, 974, 993, 998, 1009, 1016, 1047, 1052, 1064, 1079, 1116, 1129, 1165, 1181, 1218, 1229, 1266], "q = (0, 0, 3/2)": [78, 78, 91, 91, 103, 106, 106, 112, 112, 130, 137, 137, 145, 146, 146, 147, 156, 178, 178, 186, 191, 191, 193, 198, 207, 209, 209, 225, 229, 229, 242, 243, 243, 263, 263, 263, 273, 275, 275, 289, 289, 307, 316, 323, 323, 330, 337, 337, 360, 360, 364, 364, 402, 402, 405, 419, 419, 435, 438, 438, 440, 453, 454, 454, 460, 491, 537, 537, 540, 540, 544, 556, 556, 560, 567, 571, 579, 579, 654, 654, 667, 667, 669, 688, 903, 903, 924, 924, 931, 931, 958, 958, 980, 994, 994, 1012, 1031, 1047, 1047, 1062, 1090, 1090, 1106, 1181, 1201, 1214, 1214, 1278]}, "dispersion_cm-1": {"(ζ, 0, 0)": {"ζ = 0": [0, 0, 0, 94, 95, 100, 100, 106, 121, 134, 134, 138, 139, 141, 157, 158, 165, 168, "…", 1152, 1167, 1214, 1231, 1254], "ζ = 3/4*": [73, 78, 87, 90, 95, 106, 108, 117, 124, 128, 130, 132, 136, 142, 147, "…", 1175, 1185, 1217, 1222, 1271], "ζ = 3/2": [73, 83, 89, 91, 99, 101, 105, 110, 123, 124, 127, 132, 135, 137, 140, "…", 1165, 1181, 1218, 1229, 1266]}, "(ζ, ζ, 0)": {"ζ = 0": [0, 0, 0, 94, 95, 100, 100, 106, 121, 134, 134, 138, 139, 141, 157, 158, 165, 168, "…", 1152, 1167, 1214, 1231, 1254], "ζ = 1/3*": [65, 72, 76, 80, 97, 100, 104, 112, 121, 124, 127, 135, 140, 147, 151, "…", 1162, 1173, 1224, 1227, 1261], "ζ = 1/2": [73, 83, 89, 91, 99, 101, 105, 110, 123, 124, 127, 132, 135, 137, 140, "…", 1165, 1181, 1218, 1229, 1266]}, "(0, 0, ζ)": {"ζ = 0": [0, 0, 0, 94, 94, 100, 100, 106, 121, 134, 134, 138, 138, 142, 157, 157, 165, 165, 169, 171, 195, 199, 199, 203, "…", 1135, 1161, 1191, 1214, 1214, 1278], "ζ = 3/4*": [47, 49, 88, 93, 93, 101, 103, 105, 126, 126, 128, 140, 141, 142, 151, "…", 1178, 1194, 1214, 1214, 1278], "ζ = 3/2": [78, 78, 91, 91, 103, 106, 106, 112, 112, 130, 137, 137, 145, 146, 146, 147, 156, 178, 178, 186, 191, 191, 193, "…", 1106, 1181, 1201, 1214, 1214, 1278]}}, "density_of_states": {"bin_width_cm-1": 100, "percent_of_modes": [5, 17, 16, 13, 10, 11, 6, 0, 0, 10, 6, 4, 3]}, "mean_frequency_cm-1": 491, "mean_frequency_by_element_cm-1": {"Ni": 176, "Mn": 215, "Ti": 338, "P": 641, "O": 510}, "debye_temperature_of_the_mean_frequency_K": 941, "widest_gap_cm-1": 210, "branch_groups": [{"branches": 66, "range_cm-1": [0, 491], "kinetic_energy_percent": {"O": 66, "Ti": 11}}, {"branches": 12, "range_cm-1": [523, 587], "kinetic_energy_percent": {"O": 61, "P": 32}}, {"branches": 6, "range_cm-1": [634, 693], "kinetic_energy_percent": {"O": 61, "P": 30}}, {"branches": 8, "range_cm-1": [903, 965], "kinetic_energy_percent": {"O": 65, "P": 35}}, {"branches": 5, "range_cm-1": [974, 1031], "kinetic_energy_percent": {"O": 83, "P": 16}}, {"branches": 3, "range_cm-1": [1045, 1068], "kinetic_energy_percent": {"O": 89}}, {"branches": 5, "range_cm-1": [1075, 1201], "kinetic_energy_percent": {"O": 65, "P": 34}}, {"branches": 2, "range_cm-1": [1214, 1232], "kinetic_energy_percent": {"O": 64, "P": 35}}, {"branches": 1, "range_cm-1": [1254, 1278], "kinetic_energy_percent": {"O": 63, "P": 37}}], "zero_point_energy_meV_per_atom": 91.3, "vibrational_free_energy_meV_per_atom": {"50 K": 91, "100 K": 90, "200 K": 83, "298 K": 70, "600 K": -2, "1000 K": -149}, "vibrational_entropy_J_per_K_mol_atoms": {"50 K": 0.9, "100 K": 3.6, "200 K": 10.1, "298 K": 15.9, "600 K": 29.2, "1000 K": 40.8}, "isochoric_heat_capacity_J_per_K_mol_atoms": {"50 K": 2.1, "100 K": 6.3, "200 K": 12.5, "298 K": 16.3, "600 K": 21.6, "1000 K": 23.5}, "isochoric_specific_heat_at_298_K_J_per_g_K": 0.662, "mean_on_site_force_constant_N_per_m": {"Ni": 130, "Mn": 193, "Ti": 410, "P": 982, "O": 350}, "rms_displacement_along_one_axis_at_298_K_Å": {"Ni": 0.081, "Mn": 0.081, "Ti": 0.066, "P": 0.067, "O": 0.096}, "rms_displacement_along_one_axis_at_0_K_Å": {"Ni": 0.044, "Mn": 0.043, "Ti": 0.038, "P": 0.039, "O": 0.059}, "rms_displacement_by_axis_at_298_K_Å": {"Ni": {"c": 0.07, "perpendicular to c": 0.087}, "Mn": {"c": 0.077, "perpendicular to c": 0.083}, "Ti": {"c": 0.063, "perpendicular to c": 0.067}, "P": {"c": 0.074, "perpendicular to c": 0.063}, "O": {"c": 0.096, "perpendicular to c": 0.097}}}, "structure": {"cell": {"a": 8.594, "c": 20.383}, "sites": [["Ni", "3a", 0, 0, 0.0004], ["Ni", "3a", 0, 0, 0.4994], ["Mn", "3a", 0, 0, 0.1422], ["Ti", "3a", 0, 0, 0.3519], ["Ti", "3a", 0, 0, 0.6438], ["Ti", "3a", 0, 0, 0.8553], ["P", "9b", 0.0334, 0.365, 0.9129], ["P", "9b", 0.0413, 0.672, 0.4145], ["O", "9b", 0.0047, 0.1909, 0.306], ["O", "9b", 0.0011, 0.8092, 0.8098], ["O", "9b", 0.0171, 0.1787, 0.9246], ["O", "9b", 0.0173, 0.8381, 0.4234], ["O", "9b", 0.1193, 0.4499, 0.8498], ["O", "9b", 0.1622, 0.6932, 0.7336], ["O", "9b", 0.1679, 0.7038, 0.3566], ["O", "9b", 0.1618, 0.4946, 0.244]], "relaxed_in": "r²SCAN+U (U = 2.4 eV on Ni, 1.7 eV on Mn and 1.4 eV on Ti)", "starting_structure": "a calculated one from the Materials Project"}, "ground_state": {"method": "r²SCAN+U", "program": "dft", "energy_above_hull_meV_per_atom": 36, "magnetic_order": "antiferromagnetic"}, "notes_on_the_results": {"notes": ["For the interpolation, each force constant, apart from the dipoles' part, which is summed by Ewald's method, is shared among its pair's periodic images, with weights that fall as the seventh power of their distance, and the shares are then adjusted to meet Born and Huang's conditions of rotational invariance and zero stress. That leaves the modes at the superlattice's own wavevectors as they were calculated.", "The zone's boundary is listed only where a wave doubles the cell. The softest mode there has 58% of its kinetic energy on O and 13% on P. O moves furthest.", "The forces are those of its calculated antiferromagnetic order at 0 K.", "The dispersion's lines are in the reciprocal axes of the conventional cell, and run from Γ up to the wave that doubles the primitive cell. A point with * is interpolated, which is least sure for the lowest branches, and can make a real mode imaginary, or an imaginary one real. At ζ = 0 the longitudinal modes have their shift for that direction. Only the lowest and the highest modes are listed, and … stands for the rest."]}, "run_times": {"this_property": ["r²SCAN+U single point, 330 runs (spin-polarised): from 39 s (72 atoms, 32 k-points) to 10 min (144 atoms, 16 k-points) on 16 vCPUs, summing to 17 h.", "PBEsol+U single point (72 atoms, 16 k-points, spin-polarised): 50 s on 4 vCPUs (Intel Xeon 6975P-C).", "PBEsol+U single point (72 atoms, 49 k-points, spin-polarised): 19 s on 16 vCPUs (AMD EPYC).", "PBEsol+U relaxation (72 atoms, 16 k-points, spin-polarised, 8 steps): 49 s on 16 vCPUs (Intel Xeon).", "PBEsol+U single point with band energies (72 atoms, 49 k-points, bands at 25 k-points, spin-polarised): 53 s on 16 vCPUs (AMD EPYC).", "PBEsol+U single point with band energies (72 atoms, 49 k-points, bands at 22 k-points, spin-polarised): 6 s on one H100 GPU.", "PBEsol+U DFPT permittivity and Born charges with their ground state (72 atoms, 32 k-points, further k-points of its own for the field's response, spin-polarised): 9.6 min on 16 vCPUs (Intel Xeon).", "phonopy, phonon spectrum and thermal properties from given force constants (36 atoms): 8 s on 4 vCPUs (AMD EPYC).", "phonopy, phonon spectrum and thermal properties from given force constants (36 atoms): 92 s on 1 vCPU (Intel Xeon).", "phonopy, phonon density of states from given force constants (36 atoms): 23 s on 1 vCPU (Intel Xeon).", "phonopy, phonon dispersion from given force constants (36 atoms): 2 s on 1 vCPU (Intel Xeon).", "Together these used 278 vCPU-hours and 6 s of an H100."]}}